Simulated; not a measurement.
{"title": "First ligand exchange, on hydroxylated hexagonal La₂O₃(0001), with 10.0 OH per nm²: AlMe₂Cl monomer binds at O–H and loses Me as CH₄", "sort": "first ligand exchange", "process": "Steps of this sort occur in a precursor's half-cycle of atomic layer deposition. These molecules and this surface are one of many combinations that were calculated for comparison, and need not be a working process.", "equation": "O–H* + AlMe₂Cl → O–AlMeCl* + CH₄", "notation": "A star marks what is bound to the surface. Me is methyl. AlMe₂Cl arrives as a monomer. Such compounds can form dimers or chains, and the energies leave out what it takes to part those.", "surface": "hydroxylated hexagonal La₂O₃(0001), with 10.0 OH per nm²", "molecules": ["AlMe₂Cl, chlorodimethylaluminium (DMAC)", "CH₄, methane"], "series": [{"series": "on several surfaces: AlMe₂Cl monomer binds at X–H and loses Me as CH₄", "what_changes": "the surface", "here": "hydroxylated hexagonal La₂O₃(0001), with 10.0 OH per nm²"}, {"series": "on hydroxylated hexagonal La₂O₃(0001), with 10.0 OH per nm²: a precursor of Al binds at O–H and loses Me as CH₄", "what_changes": "the rest of the precursor", "here": "AlMe₂Cl monomer"}, {"series": "on hydroxylated hexagonal La₂O₃(0001), with 10.0 OH per nm²: AlMe₂Cl monomer loses one Me after another, the first as it arrives from the gas", "what_changes": "the number of ligands already lost", "here": 0}], "method": {"slab": "The slab was cut from the bulk crystal, with 2 layers of five planes, of which the lowest is held. Water was split on it, at places that were sought with the learned potential PET-MAD and ranked in r²SCAN+rVV10. Its top layer is an oxyhydroxide, with one OH in twelve buried. Its back is bare and relaxed. The cell has r²SCAN+rVV10's own lattice constants. The ending has many forms. This is the lowest that a search found in this cell, and an adsorbate may bring about a lower one. For this record DFT relaxed all but the 45 held atoms of the slab's 108 (La₃₆H₁₂O₆₀), in a periodic cell of 11.79 by 11.79 Å at 120° (1.20 nm²) that is 27.5 Å high.", "dft": "Plane-wave PAW DFT in our DFT code, with a cutoff of 540 eV (around which the plane waves fade out), the Γ point alone, Gaussian smearing of 0.01 eV and a dipole correction. Each gas is one molecule in a box, at the same cutoff. Structures were converged on r²SCAN+rVV10's own forces, to 0.03 eV/Å unless a doubt says otherwise, by our optimiser, in which a learned potential only chooses the next point. Each energy is then a single point with a search for lower electronic states, magnetic ones included. The values in HSE06-D3(BJ), rev-vdW-DF2, RPBE and ωB97M-V are such single points on r²SCAN+rVV10's structures, and not those methods' own minima or saddles. RPBE has no dispersion term, so can put a state that dispersion binds, as it does a large adsorbed molecule, far too high.", "search": "Paths were searched with the potential PET-MAD (PET-MAD-S 1.6, learned from r²SCAN without spin), with D3(BJ) added. From 32 choices of reacting atoms it relaxed 224 poses with the bonds half made, tried to climb from 32 of them to saddles, and drove the bonds from 20 other starts, and found 35 paths, repeats included. The choices were of these sorts: at an OH bonded to two La, with that group's own hydrogen; at an OH bonded to three La, with that group's own hydrogen; at an OH bonded to three La, with the proton of a neighbour, an OH bonded to two La; at an OH bonded to two La, with the proton of a neighbour, an OH bonded to three La; at an OH bonded to three La, with that group's own hydrogen, from a start that also touches an OH bonded to three La. A second learned potential made 190 further searches for saddles and relaxed 200 poses of the adsorbed gas. 7 of the lowest paths were then tried in DFT. The record gives one that runs downhill from the gas if there is one, and otherwise the lowest, preferring those without side reactions. Each saddle has a negative curvature in DFT, and was followed down on both sides. A lower path, or another reaction altogether, may exist. Any barrier between the gas and the path's start wasn't searched for in DFT.", "zero_point_terms": "They are harmonic, from the vibrations of 18 atoms at and around the reacting bonds, with all the others held. Each is for r²SCAN+rVV10's own states, and needn't suit a method whose value is between others.", "warnings": "The optimiser's points go through the program's interface for dynamics, which can warn of a trajectory's energy whenever the search jumps to an unrelated structure. A real change of electronic state at a given structure shows against its single point, and is then listed as a doubt."}, "known_errors": ["This sort of step missed our check against measurements. Against 4 measured apparent activation energies, of silanes with silica's OH and of water with Al–CH₃, with zero-point terms added, r²SCAN+rVV10 was off by 0.27 eV on average (31% of their mean size), and too low in 2. On the same structures the error was 0.26 eV (30%) in HSE06-D3(BJ), 0.28 eV (33%) in rev-vdW-DF2, 0.48 eV (56%) in RPBE. Of 5 differences over 0.3 eV between those cases, r²SCAN+rVV10 had the right sign in 3, and was off by 0.45 eV (55%) on average. One reference was measured in supercritical CO₂, and one is our slope through two measured rates. No barrier of a metal precursor, or on a nitride, was checked. As a rough test of energies, one molecule's ligand exchanges in r²SCAN+rVV10 released this share of a whole cycle's measured heat, which includes the film's condensation: 72% for Al₂O₃.", "In 97 random steps of this kind, searched with one potential, a second search with twice the tries found a path more than 0.1 eV lower, or one with no barrier, in 16, where barriers averaged 0.9 eV. Three slower ones hadn't ended, and neither search can find a mechanism that wasn't among its routes.", "On our structures, mostly of non-metals, VASP's single points repeated 133 of r²SCAN+rVV10's barriers to 0.008 eV on average (1% of their mean size), and 159 reaction energies to 0.012 eV (1%). A finer k-mesh moved such values by under 0.01 eV on average (under 1%), and by 0.17 eV at most.", "Energies are electronic ones, extrapolated to no smearing, with no zero-point, thermal or entropy terms and no spin–orbit coupling. They hold for this slab and coverage, and the slab's size wasn't varied for this case."], "doubts": ["Some of these results are doubtful; see the notes after them."], "reacting_bonds": {"site_and_mechanism": "at an OH bonded to three La, with that group's own hydrogen, from a start that also touches an OH bonded to three La", "bonds_to_form": ["H107–C110", "Al109–O86"], "bonds_to_break": ["O86–H107", "Al109–C110"], "pairs_that_the_search_drew_together": ["Al109–O93"]}, "outcome": "One saddle was found on the path.", "values": [{"quantity": "barrier", "definition": "The energy of the saddle less that of the adsorbed complex. The path itself starts 0.67 eV above the latter, and no barrier between those two was calculated.", "eV": {"r²SCAN+rVV10": 0.91, "HSE06-D3(BJ)": 0.94, "rev-vdW-DF2": 0.91, "RPBE": 1.09, "ωB97M-V": 1.03}, "agreement": "The slab's 4 methods with dispersion span 0.12 eV, or 13% of r²SCAN+rVV10's value.", "zero_point_term_to_add_eV": {"r²SCAN+rVV10": -0.07}}, {"quantity": "saddle's energy from the gas", "definition": "The energy of the saddle less that of the reactants apart. It's negative where the saddle lies below the gas's level.", "eV": {"r²SCAN+rVV10": -1.91, "HSE06-D3(BJ)": -2.08, "rev-vdW-DF2": -1.6, "RPBE": -0.46, "ωB97M-V": -1.76}, "agreement": "The slab's 4 methods with dispersion agree on the sign, and span 0.48 eV, or 25% of r²SCAN+rVV10's value. RPBE, without dispersion, has the same sign as r²SCAN+rVV10.", "zero_point_term_to_add_eV": {"r²SCAN+rVV10": -0.01}}, {"quantity": "reverse barrier", "definition": "The energy of the saddle less that of the path's end.", "eV": {"r²SCAN+rVV10": 2.02, "HSE06-D3(BJ)": 2.01, "rev-vdW-DF2": 2.01, "RPBE": 2.18, "ωB97M-V": 2.12}, "agreement": "The slab's 4 methods with dispersion span 0.11 eV, or 5% of r²SCAN+rVV10's value.", "zero_point_term_to_add_eV": {"r²SCAN+rVV10": -0.09}}, {"quantity": "adsorption energy", "definition": "The energy of the adsorbed complex less that of the reactants apart. It's negative where the gas binds, before it reacts. Only places near the reacting sites were searched.", "eV": {"r²SCAN+rVV10": -2.82, "HSE06-D3(BJ)": -3.02, "rev-vdW-DF2": -2.51, "RPBE": -1.55, "ωB97M-V": -2.8}, "agreement": "The slab's 4 methods with dispersion agree on the sign, and span 0.51 eV, or 18% of r²SCAN+rVV10's value. RPBE, without dispersion, has the same sign as r²SCAN+rVV10.", "zero_point_term_to_add_eV": {"r²SCAN+rVV10": 0.06}}, {"quantity": "reaction energy", "definition": "The energy of the products apart less that of the reactants apart. It's negative where the step releases energy. The surface after was relaxed from this path's end, and may not be in its lowest form.", "eV": {"r²SCAN+rVV10": -3.73, "HSE06-D3(BJ)": -3.84, "rev-vdW-DF2": -3.45, "RPBE": -2.76, "ωB97M-V": -3.68}, "agreement": "The slab's 4 methods with dispersion agree on the sign, and span 0.39 eV, or 10% of r²SCAN+rVV10's value. RPBE, without dispersion, has the same sign as r²SCAN+rVV10.", "zero_point_term_to_add_eV": {"r²SCAN+rVV10": 0.06}}, {"quantity": "reaction energy before anything leaves", "definition": "The energy of the path's end less that of the reactants apart.", "eV": {"r²SCAN+rVV10": -3.94, "HSE06-D3(BJ)": -4.08, "rev-vdW-DF2": -3.61, "RPBE": -2.63, "ωB97M-V": -3.88}, "agreement": "The slab's 4 methods with dispersion agree on the sign, and span 0.47 eV, or 12% of r²SCAN+rVV10's value. RPBE, without dispersion, has the same sign as r²SCAN+rVV10.", "zero_point_term_to_add_eV": {"r²SCAN+rVV10": 0.09}}, {"quantity": "desorption energy of what leaves", "definition": "The energy of the products apart less that of the path's end. It includes the surface's relaxation afterwards, and no barrier to it was searched for.", "eV": {"r²SCAN+rVV10": 0.2, "HSE06-D3(BJ)": 0.24, "rev-vdW-DF2": 0.16, "RPBE": -0.13, "ωB97M-V": 0.2}, "agreement": "The slab's 4 methods with dispersion agree on the sign, and span 0.08 eV, or 40% of r²SCAN+rVV10's value. RPBE, without dispersion, has the opposite sign to r²SCAN+rVV10.", "zero_point_term_to_add_eV": {"r²SCAN+rVV10": -0.03}}], "rate_constants": {"about": "log₁₀ of rates in s⁻¹ over one saddle at one site, by harmonic transition-state theory. Each takes its method's energies, and r²SCAN+rVV10's quantum vibrations of the atoms that the zero-point terms cover, with those under 50 cm⁻¹ raised to that. The spread is that of the methods with dispersion. It isn't the whole error, since tunnelling, other paths, anharmonic motion and the other atoms' entropy are left out. None is given where a barrier is too low for the theory, or from a molecule that the method binds by under 3kT. They haven't been checked against measurements, and aren't rates of growth or etching.", "tables": [{"of": "From the adsorbed complex over the saddle. The molecule can desorb instead, so this doesn't rank gases by how readily they react.", "rates": [{"celsius": 100, "log10_per_second": {"r²SCAN+rVV10": 0.8, "HSE06-D3(BJ)": 0.4, "rev-vdW-DF2": 0.7, "RPBE": -1.7, "ωB97M-V": -0.8}, "spread_in_decades": 1.6}, {"celsius": 200, "log10_per_second": {"r²SCAN+rVV10": 3.2, "HSE06-D3(BJ)": 2.8, "rev-vdW-DF2": 3.1, "RPBE": 1.2, "ωB97M-V": 1.9}, "spread_in_decades": 1.3}, {"celsius": 300, "log10_per_second": {"r²SCAN+rVV10": 4.8, "HSE06-D3(BJ)": 4.5, "rev-vdW-DF2": 4.7, "RPBE": 3.1, "ωB97M-V": 3.7}, "spread_in_decades": 1.1}, {"celsius": 400, "log10_per_second": {"r²SCAN+rVV10": 5.9, "HSE06-D3(BJ)": 5.6, "rev-vdW-DF2": 5.8, "RPBE": 4.5, "ωB97M-V": 4.9}, "spread_in_decades": 1.0}]}, {"of": "Backwards from the path's end over the saddle. The molecule can desorb instead, so this doesn't rank gases by how readily they react.", "rates": [{"celsius": 100, "log10_per_second": {"r²SCAN+rVV10": -15.1, "HSE06-D3(BJ)": -14.9, "rev-vdW-DF2": -15.0, "RPBE": null, "ωB97M-V": -16.5}, "spread_in_decades": 1.6}, {"celsius": 200, "log10_per_second": {"r²SCAN+rVV10": -9.7, "HSE06-D3(BJ)": -9.6, "rev-vdW-DF2": -9.6, "RPBE": null, "ωB97M-V": -10.8}, "spread_in_decades": 1.2}, {"celsius": 300, "log10_per_second": {"r²SCAN+rVV10": -6.2, "HSE06-D3(BJ)": -6.1, "rev-vdW-DF2": null, "RPBE": null, "ωB97M-V": -7.1}}, {"celsius": 400, "log10_per_second": {"r²SCAN+rVV10": null, "HSE06-D3(BJ)": -3.6, "rev-vdW-DF2": null, "RPBE": null, "ωB97M-V": null}}]}]}, "notes": ["A separate search over sites and conformers found no product of this equation alone that lies more than 0.05 eV below this path's."], "states": {"about": "All of these are r²SCAN+rVV10's, unless a key names another method. An atom's number is its place in the cell, and a bonded neighbour is any atom within about 1.3 times the sum of the covalent radii, which at a saddle can be a mere contact. Energies count from the surface before the step, with any arriving gas far away. An imaginary wavenumber is from DFT's curvature along a direction that the optimiser's model gave, so its size is a lower limit. Stiff vibrations are the harmonic ones above 1300 cm⁻¹, of the atoms around the reacting bonds alone. A slab's gap and edges are those of the whole thin slab at its k-points, surface states and underside included, so they aren't the material's own. Where a molecule has no bound empty level, its LUMO is a state of its box. The dipole is the whole cell's, and is positive where its positive end is on top.", "in_order": [{"state": "the surface before the step", "is": "a minimum", "lengths_Å": {"O86–H107": 0.97}, "stiff_vibrations_per_cm": [3705, 3751], "bonded_neighbours_Å": {"O86": "H107 0.97, La81 2.45, La77 2.48, La74 2.82", "O93": "H96 0.97, La74 2.48, La78 2.57", "H107": "O86 0.97"}, "bader_charges_e": {"O86": -1.31, "O93": -1.32, "H107": 0.55}, "gap_eV": {"r²SCAN+rVV10": 3.76, "HSE06-D3(BJ)": 4.39}, "band_edges_from_the_vacuum_eV": {"r²SCAN+rVV10": {"highest_filled": -4.61, "lowest_empty": -0.85}, "HSE06-D3(BJ)": {"highest_filled": -5.22, "lowest_empty": -0.83}}, "dipole_e_Å": 0.69}, {"state": "the arriving gas", "is": "a molecule of AlC₂H₆Cl", "lengths_Å": {"Al109–C110": 1.94}, "bonded_neighbours_Å": {"Al109": "C114 1.94, C110 1.94, Cl118 2.11", "C110": "H113 1.09, H112 1.09, H111 1.09, Al109 1.94"}, "bader_charges_e": {"Al109": 2.36, "C110": -0.77}, "homo_lumo_gap_eV": {"r²SCAN+rVV10": 5.82, "HSE06-D3(BJ)": 6.49}}, {"state": "the adsorbed complex", "is": "a minimum off the path, the lowest that was found with the gas whole, which may lie at another site", "energy_eV": -2.82, "lengths_Å": {"Al109–C110": 1.97, "Al109–O93": 1.8, "Cl118–La81": 3.27}, "bonded_neighbours_Å": {"La81": "O82 2.30, O72 2.41, O67 2.44, O86 2.46, O90 2.59, O102 2.74, Cl118 3.27", "O93": "H96 1.01, Al109 1.80, La74 2.58, La78 2.77", "Al109": "O93 1.80, C110 1.97, C114 1.98, Cl118 2.26", "C110": "H112 1.09, H113 1.10, H111 1.10, Al109 1.97", "Cl118": "Al109 2.26, La81 3.27"}, "bader_charges_e": {"La81": 2.13, "O93": -1.5, "Al109": 2.44, "C110": -0.7, "Cl118": -0.85, "sum over the atoms from the gas": 0.01}, "gap_eV": {"r²SCAN+rVV10": 4.01, "HSE06-D3(BJ)": 4.71}, "dipole_e_Å": 0.08, "other_bonds_since_the_reactants": "La81–Cl118 formed"}, {"state": "the path's start", "is": "a minimum", "energy_eV": -2.15, "lengths_Å": {"H107–C110": 2.45, "Al109–O86": 1.89, "O86–H107": 0.98, "Al109–C110": 2.02, "Al109–O93": 2.14}}, {"state": "the saddle", "is": "a saddle", "energy_eV": -1.91, "lengths_Å": {"H107–C110": 1.58, "Al109–O86": 1.89, "O86–H107": 1.1, "Al109–C110": 2.28, "Al109–O93": 1.89}, "angles_deg": {"O86–H107–C110": 158, "Al109–C110–H107": 54, "H107–O86–Al109": 71, "C110–Al109–O86": 77}, "imaginary_wavenumber_per_cm": 551, "bonded_neighbours_Å": {"O86": "H107 1.10, Al109 1.89, La81 2.51, La74 2.77, La77 2.78", "O93": "H96 0.98, Al109 1.89, La74 2.53, La78 2.72", "H107": "O86 1.10, Al109 1.85", "Al109": "H107 1.85, O86 1.89, O93 1.89, C114 1.98, C110 2.28, Cl118 2.24", "C110": "H111 1.09, H112 1.10, H113 1.10, Al109 2.28"}, "bader_charges_e": {"O86": -1.47, "O93": -1.43, "H107": 0.5, "Al109": 2.48, "C110": -0.55}, "gap_eV": {"r²SCAN+rVV10": 3.86, "HSE06-D3(BJ)": 4.54}, "dipole_e_Å": -0.11}, {"state": "the path's end", "is": "a minimum", "energy_eV": -3.94, "lengths_Å": {"H107–C110": 1.09, "Al109–O86": 1.75, "O86–H107": 3.93, "Al109–C110": 4.98, "Al109–O93": 1.79}, "bonded_neighbours_Å": {"O86": "Al109 1.75, La81 2.45, La77 2.60, La74 2.68", "O93": "H96 0.98, Al109 1.79, La74 2.60, La78 2.83", "H107": "C110 1.09", "Al109": "O86 1.75, O93 1.79, C114 1.97, Cl118 2.22", "C110": "H111 1.09, H107 1.09, H113 1.09, H112 1.09"}, "bader_charges_e": {"O86": -1.56, "O93": -1.48, "H107": 0.03, "Al109": 2.49, "C110": 0.0}, "gap_eV": {"r²SCAN+rVV10": 4.06, "HSE06-D3(BJ)": 4.74}, "dipole_e_Å": 0.24, "other_bonds_since_the_reactants": "La81–Cl118 formed"}, {"state": "the surface after the step", "is": "a minimum", "lengths_Å": {"Al109–O86": 1.75, "Al109–O93": 1.79}, "stiff_vibrations_per_cm": [1454, 1461, 2997, 3058, 3071, 3489], "bonded_neighbours_Å": {"O86": "Al109 1.75, La81 2.45, La77 2.58, La74 2.67", "O93": "H96 0.98, Al109 1.79, La74 2.60, La78 2.83", "Al109": "O86 1.75, O93 1.79, C114 1.97, Cl118 2.21"}, "bader_charges_e": {"O86": -1.56, "O93": -1.48, "Al109": 2.49}, "gap_eV": {"r²SCAN+rVV10": 4.06, "HSE06-D3(BJ)": 4.75}, "band_edges_from_the_vacuum_eV": {"r²SCAN+rVV10": {"highest_filled": -5.39, "lowest_empty": -1.33}, "HSE06-D3(BJ)": {"highest_filled": -6.02, "lowest_empty": -1.27}}, "dipole_e_Å": 0.18, "other_bonds_since_the_reactants": "La81–Cl118 formed"}, {"state": "the leaving gas", "is": "a molecule of CH₄", "lengths_Å": {"H107–C110": 1.09}, "bonded_neighbours_Å": {"H107": "C110 1.09", "C110": "H112 1.09, H111 1.09, H113 1.09, H107 1.09"}, "bader_charges_e": {"H107": -0.01, "C110": 0.02}, "homo_lumo_gap_eV": {"r²SCAN+rVV10": 9.74, "HSE06-D3(BJ)": 10.18}}]}, "structures": {"about": "Positions in Å of the reacting groups and the atoms that hold them, with the vacuum along +z. The slab is periodic in its plane, so two bonded atoms may be printed a cell apart. The minima and saddles are r²SCAN+rVV10's.", "the path's start": "La74 2.09 7.95 15.87; La77 5.92 7.78 15.71; La78 0.03 11.02 15.75; La81 3.70 11.71 15.91; O86 4.51 9.63 17.13; O93 1.99 9.88 17.43; H96 1.24 9.83 18.03; H107 5.45 9.79 17.37; Al109 3.62 9.61 18.79; C110 5.37 9.48 19.79; H111 5.22 9.53 20.87; H112 6.09 10.28 19.55; H113 5.87 8.52 19.59; C114 2.53 8.15 19.63; H115 3.11 7.54 20.32; H116 1.99 7.46 18.97; H117 1.76 8.63 20.24; Cl118 3.14 11.78 19.39", "the saddle": "La74 2.08 7.97 15.84; La77 5.90 7.81 15.74; La78 0.03 11.00 15.76; La81 3.84 11.63 15.80; O86 4.08 9.46 17.04; O93 1.58 9.72 17.59; H96 0.72 9.58 18.02; H107 4.79 9.41 17.87; Al109 3.13 9.53 18.67; C110 5.29 9.34 19.37; H111 4.94 9.46 20.40; H112 6.05 10.11 19.23; H113 5.79 8.36 19.34; C114 2.44 8.04 19.77; H115 3.17 7.60 20.47; H116 2.02 7.21 19.18; H117 1.61 8.41 20.39; Cl118 3.05 11.64 19.45", "the path's end": "La74 2.08 7.97 15.79; La77 5.84 7.86 15.80; La78 0.03 10.99 15.76; La81 3.91 11.54 15.78; O86 4.05 9.38 16.92; O93 1.55 9.62 17.72; H96 0.65 9.52 18.10; H107 6.74 11.16 19.17; Al109 3.19 9.51 18.43; C110 7.70 11.19 19.69; H111 7.62 11.85 20.55; H112 8.48 11.57 19.01; H113 7.97 10.19 20.03; C114 3.33 8.21 19.89; H115 4.36 7.88 20.09; H116 2.72 7.31 19.75; H117 2.98 8.67 20.82; Cl118 3.68 11.51 19.27"}, "notes_on_the_results": {"doubts": ["The path's start lies 0.67 eV above the adsorbed complex. No path up to it was converged, so a higher saddle may lie there. Or a much easier way may start from that complex.", "Another proposed path, which might be lower, came to nothing in DFT. It reacted in another way first."]}, "run_times": ["search for the step's paths with the learned potential PET-MAD and D3(BJ) (118 atoms): 4,733 s on 16 vCPUs (AMD EPYC).", "first guesses at the step's saddles with the learned potential PET-MAD and D3(BJ) (118 atoms): 442 s on 16 vCPUs (AMD EPYC).", "searches for saddles and their ends with a learned potential, and not DFT, 3 runs (118 atoms): 30 to 247 s each on one shared H100.", "turning groups about their bonds, with no energies: 4 s on 4 vCPUs (AMD EPYC).", "relaxations with a learned potential, and not DFT, 2 runs (113 to 118 atoms): 32 to 44 s each on one shared H100.", "checks of the proposed structures with the learned potential PET-MAD and D3(BJ), 2 runs (118 atoms): 60 to 639 s each on 8 vCPUs (AMD EPYC).", "r²SCAN+rVV10 relaxation in our DFT code, with the learned potential PET-MAD choosing the steps, 10 runs (108 to 118 atoms): 57 to 302 s each on 16 vCPUs (AMD EPYC, Intel Xeon).", "r²SCAN+rVV10 single point in our DFT code, with a search for lower electronic states, 13 runs (108 to 118 atoms): 77 to 224 s each on 16 vCPUs (AMD EPYC, Intel Xeon).", "r²SCAN+rVV10 relaxation of a molecule in our DFT code, with the learned potential PET-MAD choosing the steps, 3 runs (5 to 10 atoms): 18 to 29 s each on 8 vCPUs (AMD EPYC, Intel Xeon).", "r²SCAN+rVV10 single point of a molecule in our DFT code, with a search for lower electronic states, 3 runs (5 to 10 atoms): 19 to 26 s each on 8 vCPUs (AMD EPYC).", "r²SCAN+rVV10 search for saddles and their ends in our DFT code, with the learned potential PET-MAD choosing the steps (118 atoms): 2,211 s on 16 vCPUs (AMD EPYC).", "search for the lowest product with the learned potential PET-MAD and D3(BJ) (118 atoms): 409 s on 16 vCPUs (AMD EPYC).", "rev-vdW-DF2 single point of a molecule in our DFT code, with a search for lower electronic states, 2 runs (5 to 10 atoms): 17 to 33 s each on 8 vCPUs (AMD EPYC).", "RPBE single point of a molecule in our DFT code, with a search for lower electronic states, 2 runs (5 to 10 atoms): 7 to 11 s each on 8 vCPUs (AMD EPYC).", "HSE06-D3(BJ) single point of a molecule in our DFT code, with a search for lower electronic states, 2 runs (5 to 10 atoms): 14 to 23 s each on 8 vCPUs (AMD EPYC).", "ωB97M-V single point of a molecule in our DFT code, with a search for lower electronic states, 2 runs (5 to 10 atoms): 47 to 60 s each on 8 vCPUs (AMD EPYC).", "rev-vdW-DF2 single point in our DFT code, with a search for lower electronic states (108 atoms): 82 s on 16 vCPUs (Intel Xeon).", "RPBE single point in our DFT code, with a search for lower electronic states (108 atoms): 58 s on 16 vCPUs (AMD EPYC).", "HSE06-D3(BJ) single point in our DFT code, with a search for lower electronic states (108 atoms): 16 s on one H200.", "ωB97M-V single point in our DFT code, with a search for lower electronic states (108 atoms): 27 s on one H200.", "rev-vdW-DF2 single points on 4 structures in our DFT code, with a search for lower electronic states (118 atoms): 464 s on 16 vCPUs (Intel Xeon).", "RPBE single points on 4 structures in our DFT code, with a search for lower electronic states (118 atoms): 202 s on 16 vCPUs (AMD EPYC).", "HSE06-D3(BJ) single points on 4 structures in our DFT code, with a search for lower electronic states (118 atoms): 797 s on 16 vCPUs (AMD EPYC).", "ωB97M-V single points on 4 structures in our DFT code, with a search for lower electronic states (118 atoms): 3,179 s on 16 vCPUs (AMD EPYC).", "r²SCAN+rVV10 force constants by finite differences in our DFT code, 5 runs (108 to 118 atoms): 551 to 1,193 s each on 16 vCPUs (AMD EPYC).", "r²SCAN+rVV10 force constants by finite differences in our DFT code, 2 runs (5 to 10 atoms): 91 to 181 s each on 8 vCPUs (AMD EPYC)."]}